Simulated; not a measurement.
{"step": "O2* → 2 O*", "covered_by": "acac*, 5 in the cell, or 3.1 a nm²", "abbreviations": {"acac": "acetylacetonate, C5H7O2"}, "face": "Ir(111)", "about": "Part of a network of reactions for the thermal atomic layer deposition of Ir on itself. The slab was cut from the crystal at rev-vdW-DF2's lattice (a = 3.859 Å), and is 11.1 Å thick, with its lowest 67% of atoms held. In rev-vdW-DF2's tests of this slab with Cl, CO and an adatom, a finer k-mesh than the energies' moved an energy of adsorption by up to 0.02 eV (1.0%), a wider cell (where the site was the same) by 0.05 eV (2.3%), and more held layers by 0.06 eV (2.9%), where the percentages are of those energies' mean size.", "method": "Plane-wave PAW DFT in our DFT code. rev-vdW-DF2 made the structures and vibrations, from starts that learned potentials proposed, and r²SCAN+rVV10, optB88-vdW and RPBE are single points on those structures. optB88-vdW is close kin to rev-vdW-DF2, so their agreement shows little. RPBE has no dispersion, so it binds large fragments too weakly, to the slab and to each other. A star marks what is adsorbed. Energies are electronic, with no zero-point energy unless they say so. PET-MAD ran with D3 dispersion. The slab is Ir150, with its lowest 100 atoms held, in a cell of 1.61 nm² by 30 Å, with a dipole correction. Its k-mesh is 2×2 shifted for structures and 3×3 shifted for energies, which are extrapolated from a Gaussian smearing of 0.2 eV. Each energy had a search for lower electronic states. rev-vdW-DF2's also tested for a magnet, and the other methods have spin only where it found one. In a bond or a structure the slab's atoms are marked (s) and the layer's (l), and z is from the slab's highest atom under the layer alone. Atoms count as bonded within 1.22 times the sum of their covalent radii plus 0.1 Å, and hollows of different stacking aren't told apart. Wavenumbers are with the slab held still, so by the reduced mass the stretch of a bond to one of its atoms is too low, by up to about half where that atom is much the lighter. The layer is held still too, so the stretch of a heavy atom's bond to one of its light atoms can be several times too low. The layer's copies are spectators, and whatever the equation names is added to them. Every structure has that same count, which stay whole on the slab but are arranged anew, and its energy is taken against the layer alone, as its own search arranged it, which needn't be the lowest way. What is added can squeeze the spectators into the rest of a small cell, which can cost more than on a wide face at this coverage. Only a metal atom that is added, bare or in a complex, may bond to spectators, and not if one of its ligands is their like. Any other bond to one counts as another species, and so as another step. Whether such a layer would form, or last at a process's temperature, isn't tested here. Each reactant and product is at its lowest found, in a cell of its own with the whole layer. But O2* was sought by landing the free molecule, so a lower form may lie behind a barrier. A path may pass through such a form, and the values still count from the given one.", "the_layer_alone_in_rev-vdW-DF2": {"copies_by_their_bonds": {"C to 1 Ir; O to 1 Ir (×2)": 3, "C to 1 Ir (×2); O to 1 Ir (×2)": 2}}, "search": "The learned potential PET-MAD began 18 scans and 40 guesses with the bonds half made, tried tops in 64 further arrangements of the spectators, and refined the lowest. Another search began from a low pose of O2* that DFT had relaxed. DFT tried only the lowest few paths, and a lower one may exist. Moves between sites, of the spectators too, are taken to be faster than the step.", "known_errors": ["Against 15 barriers of small molecules on Ru, Rh, Ir and NiAl, derived from measurements (three are those of functionals that match molecular beams, one of them RPBE), the mean absolute error was 0.41 eV (46% of the mean size) in rev-vdW-DF2, 0.50 (55%) in r²SCAN+rVV10, 0.35 (39%) in optB88-vdW and 0.16 (18%) in RPBE. On average rev-vdW-DF2 put the 7 from the gas 0.56 eV (77%) too low, the 5 splittings on the surface 0.29 eV (31%) too low and the 3 recombinations 0.28 eV (22%) too high. In rev-vdW-DF2, 29 differences between them of over 0.2 eV (0.87 on average) were 58% off, and 86% had the right sign. So rev-vdW-DF2 missed our pass mark (0.2 eV and 25%, with differences under 50% off and 85% right in sign). RPBE met it. Trends between faces are barely tested. No measured case had a halogen, a precursor or a large ligand, or was on Mo or a silicide.", "That check is of clean faces. Among spectators only two values were checked, water's binding among O on Ru and CO's barrier to burning among O on Rh (with 0.44 of a layer, against the measured 0.5), and the mean absolute error was 0.18 eV (20% of the mean size) in rev-vdW-DF2, 0.33 (37%) in r²SCAN+rVV10, 0.18 (21%) in optB88-vdW and 0.27 (30%) in RPBE. These are too few for a pass.", "A lower arrangement may exist. A fragment that is no step's reactant has seldom had such a start.", "Of 161 random states and tops on covered faces, a search twice as long from another seed found one lower by over 0.1 eV for 29 (18%), by 1.12 eV at most, and only a higher one for 25. It found one for 1 of the 2 that had none.", "In 14 random cases with no spin in the narrower cells, VASP's r²SCAN+rVV10 gave the saddles' heights over their two ends within 0.008 eV of this program's on average (1.0% of their mean size), and 0.04 eV at worst."], "outcome": "The top is a saddle that was converged on DFT's forces, with a negative curvature along its mode. DFT relaxations from its two sides gave the structures before and after it. Those could stop at 0.05 eV/Å, so either may be a shelf and no true minimum.", "top_above_the_reactants_eV": {"covered": {"rev-vdW-DF2": 0.05, "r²SCAN+rVV10": 0.12, "optB88-vdW": 0.03, "RPBE": 0.09, "range": "0.09 eV, of values near zero (0.09 eV without RPBE)"}, "clean": {"rev-vdW-DF2": 0.13, "r²SCAN+rVV10": 0.22, "optB88-vdW": 0.1, "RPBE": 0.13}}, "top_above_the_free_molecule_eV": {"covered": {"rev-vdW-DF2": -1.42, "r²SCAN+rVV10": -1.35, "optB88-vdW": -1.46, "RPBE": -0.21, "range": "1.25 eV, 113% of their mean size (0.11 eV without RPBE)", "signs": "agree"}, "clean": {"rev-vdW-DF2": -1.46, "r²SCAN+rVV10": -1.32, "optB88-vdW": -1.51, "RPBE": -0.73}}, "top_above_the_products_eV": {"covered": {"rev-vdW-DF2": 2.27, "r²SCAN+rVV10": 2.56, "optB88-vdW": 2.26, "RPBE": 2.25, "range": "0.31 eV, 13% of their mean size (0.30 eV without RPBE)"}, "clean": {"rev-vdW-DF2": 2.5, "r²SCAN+rVV10": 2.8, "optB88-vdW": 2.47, "RPBE": 2.3}}, "reaction_energy_eV": {"covered": {"rev-vdW-DF2": -2.22, "r²SCAN+rVV10": -2.44, "optB88-vdW": -2.23, "RPBE": -2.16, "range": "0.28 eV, 12% of their mean size (0.22 eV without RPBE)", "signs": "agree"}, "clean": {"rev-vdW-DF2": -2.37, "r²SCAN+rVV10": -2.57, "optB88-vdW": -2.37, "RPBE": -2.16}}, "rise_of_the_top_from_the_clean_face_eV": {"rev-vdW-DF2": 0.04, "r²SCAN+rVV10": -0.03, "optB88-vdW": 0.05, "RPBE": 0.53, "range": "0.56 eV, 345% of their mean size (0.08 eV without RPBE)", "signs": "too near zero to tell"}, "rates": {"about": "By transition-state theory, at kT/h over the highest in free energy of the top and the two sides, with no tunnelling, diffusion or count of equivalent paths. Where two fragments meet, a constant is per site, and is to be multiplied by both coverages. The adsorbate's atoms vibrate harmonically on a rigid slab, with imaginary modes and those under 50 cm⁻¹ raised to that, which understates the entropy of what is loosely bound. They leave out the layer's own vibrations and the entropy of its arrangements.", "°C": [200, 300, 400], "forward": {"rev-vdW-DF2_zero_point_change_to_the_top_eV": -0.03, "rev-vdW-DF2_prefactor_over_the_top_at_300_°C_per_s": "7.9e+12", "log10_rate_constant_per_s": {"rev-vdW-DF2": [12.6, 12.7, 12.8], "r²SCAN+rVV10": [11.9, 12.1, 12.3], "optB88-vdW": [12.8, 12.8, 12.9], "RPBE": [12.2, 12.4, 12.5], "range": [0.9, 0.7, 0.6], "range_without_RPBE": [0.9, 0.7, 0.6]}}, "backward": {"rev-vdW-DF2_zero_point_change_to_the_top_eV": -0.03, "rev-vdW-DF2_prefactor_over_the_top_at_300_°C_per_s": "1.2e+13", "log10_rate_constant_per_s": {"rev-vdW-DF2": [-10.9, -6.6, -3.7], "r²SCAN+rVV10": [-13.9, -9.2, -5.8], "optB88-vdW": [-10.7, -6.5, -3.6], "RPBE": [-10.6, -6.4, -3.5], "range": [3.3, 2.8, 2.3], "range_without_RPBE": [3.2, 2.7, 2.2]}}, "from_the_gas": {"about": "Of an ideal gas that is trapped at every collision, and then either leaves or takes this step, on 15 sites a nm². It assumes a free way to where the path begins, which may be a ready hole in the layer, so the real chance may be orders of magnitude lower.", "collisions_per_site_and_s_at_10_Pa": [14000.0, 13000.0, 12000.0], "log10_chance_per_collision_if_the_way_in_is_free": {"rev-vdW-DF2": [0.0, 0.0, 0.0], "r²SCAN+rVV10": [0.0, 0.0, 0.0], "optB88-vdW": [0.0, 0.0, 0.0], "RPBE": [-2.2, -2.5, -2.6], "range": [2.2, 2.5, 2.6], "range_without_RPBE": [0.0, 0.0, 0.0]}}}, "in_rev-vdW-DF2": {"apart": {"O2*": "O to 1 Ir (×2)", "O*": "O to 3 Ir"}, "along_the_path": {"before": {"eV_against_the_top_on_the_structures_mesh": -0.05, "parting_O1–O2_Å": 1.45, "bonded": "O to 1 Ir (×2)"}, "top": {"eV_against_the_top_on_the_structures_mesh": 0.0, "parting_O1–O2_Å": 1.65, "bonded": "O to 1 Ir (×2)"}, "after": {"eV_against_the_top_on_the_structures_mesh": -0.58, "parting_O1–O2_Å": 2.78, "bonded": "O to 1 Ir (×2)"}}, "at_the_top": {"bonds_to_the_slab_Å": {"O1–Ir(s)": [1.89], "O2–Ir(s)": [1.9]}, "bader_charge_e": -0.93, "bader_charges_e": {"O1": -0.46, "O2": -0.48}, "work_function_eV": {"the_layer_alone": 3.4, "with_it": 3.52}, "wavenumbers_cm-1": "375i 211 285 304 555 610", "to_the_nearest_spectators_Å": ["O2–H(l) 2.11", "O1–H(l) 2.27", "O1–H(l) 2.68"], "structure_Å": "O1 0.00 0.00 1.77; O2 -1.65 0.00 1.78; Ir(s) 0.51 -0.03 -0.05; Ir(s) -2.15 0.05 -0.06; H(l) -1.05 1.59 3.02; H(l) 0.22 -1.88 3.02; H(l) 2.36 0.41 2.97"}}, "notes": ["Some of the clean face's values are from a cell of another width."], "doubts": ["The barrier to getting through the layer from the gas has no estimate here, and may be what limits this step.", "Some of these results are doubtful; see the notes after them."], "notes_on_the_results": {"doubts": ["In rev-vdW-DF2 1 of 6 starts of O2* didn't stay as they were. The lowest of those became 2 O*, 2.54 eV below the given state, which may be short-lived.", "The top is taken against the reactant's rearranged layer too."]}, "run_times": ["a search for a fragment's layers with the learned potential PET-MAD (276 atoms): 7,503 s on 16 vCPUs (AMD EPYC).", "anneals by molecular dynamics, and relaxations with a learned potential, and not DFT (220 atoms): 168 s on one shared H100.", "relaxations with a learned potential, and not DFT (220 atoms): 5 s on one shared H100.", "rev-vdW-DF2 relaxation of a slab in our DFT code, 5 runs (220 atoms): 433 to 1,259 s each on 16 vCPUs (AMD EPYC, Intel Xeon).", "a run of our DFT code that needed more memory (220 atoms): 724 s on 32 vCPUs (AMD EPYC).", "rev-vdW-DF2 single point on a slab in our DFT code, with a search for lower electronic states (220 atoms): 925 s on 60 vCPUs (Intel Xeon).", "a search for a fragment's poses with the learned potential PET-MAD (152 atoms): 382 s on 16 vCPUs (Intel Xeon).", "a search for a step's saddles with the learned potential PET-MAD, 4 runs (152 to 222 atoms): 260 to 5,589 s each on 16 vCPUs (AMD EPYC, Intel Xeon).", "a search for a fragment's poses among spectators with the learned potential PET-MAD (222 atoms): 1,320 s on 16 vCPUs (AMD EPYC).", "rev-vdW-DF2 search for a saddle and its ends in our DFT code, with the learned potential PET-MAD choosing the steps, 3 runs (222 atoms): 1,982 to 6,235 s each on 16 vCPUs (AMD EPYC, Intel Xeon).", "rev-vdW-DF2 single point on a slab in our DFT code, with a search for lower electronic states, 3 runs (220 to 222 atoms): 1,100 to 3,268 s each on 32 vCPUs (Intel Xeon).", "r²SCAN+rVV10 single point on a slab in our DFT code, with a search for lower electronic states, 3 runs (220 to 222 atoms): 532 to 577 s each on 32 vCPUs (AMD EPYC, Intel Xeon).", "optB88-vdW single point on a slab in our DFT code, with a search for lower electronic states, 3 runs (220 to 222 atoms): 191 to 650 s each on 32 vCPUs (Intel Xeon).", "RPBE single point on a slab in our DFT code, with a search for lower electronic states, 3 runs (220 to 222 atoms): 128 to 192 s each on 32 vCPUs (AMD EPYC, Intel Xeon).", "rev-vdW-DF2 single point on a slab in our DFT code, with a search for lower electronic states, 2 runs (220 atoms): 163 to 176 s each on 16 vCPUs (AMD EPYC, Intel Xeon).", "rev-vdW-DF2 force constants of an adsorbate by finite differences in our DFT code (222 atoms): 949 s on 16 vCPUs (Intel Xeon)."]}